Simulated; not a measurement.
{"material": "amorphous Al₆₆Hf₃₄ oxide", "family": "amorphous high-κ oxides", "design": {"base": "Al", "second": "Hf", "second_percent": 34, "third": null, "third_percent": 0, "fourth": null, "fourth_percent": 0, "nitrogen": 0}, "nominal_atomic_percent": {"Al": 24.72, "Hf": 12.73, "O": 62.55}, "method": "One cell of this glass, which learned potentials quenched from the melt and DFT then relaxed. One cell's values scatter about the glass's. Springs kept the hot anions from pairing. So fast a quench leaves more disorder than a real glass has, and the composition may really crystallise or unmix. VASP then calculated the cells in r²SCAN+rVV10 at one k-point, without spin. A cell counts as relaxed if no force is over 0.15 eV/Å. A learned potential proposes how the ions follow a strain or a field, and directions in which it slides are pinned. That can leave one cell's modulus a fifth too high. The moduli are Voigt's averages, an upper bound. Neighbours are counted within 1.32 times the cation's usual distance to its three nearest anions, and their means are over the cations. The mean bond length averages each kind of bond's median. The formation energy is from the elements' crystals and molecules, whose runs had their own cutoff and k-meshes, with no correction. The electrons' responses are plain r²SCAN's. The spectrum is of independent electrons on a finer mesh, with the empty bands raised by HSE06's shift. Tauc's line is fitted where α is 30,000 to 200,000 per cm, and no gap is given where it ends well below the cells' lowest transitions. The index is at 633 nm, from ε∞ in a finite field, with that spectrum's dispersion.", "check_against_measurements": {"summary": "Against measurements on dense films and bulk glasses of oxides and oxynitrides, this method's mean error, and its root-mean-square error in a change, were: density 1% low and 5% (45 cases); Young's modulus 18% low and 21% (29 cases); index 1% high and 3% (34 cases); dielectric constant κ 3% low and 37% (76 cases); Tauc gap 13% low and 23% (31 cases, and 1 with no value). Over amorphous materials of all sorts, they were 1% high and 2% for 50 bond lengths, and 1% high and 13% for 53 coordination numbers. No formation energy or thermal conductivity was compared.", "properties": {"density": {"bar": "met", "least_change_taken_as_resolved": "12%"}, "Young's modulus": {"bar": "missed, with an error in a change of 21% (23% among films), against a bar of 11% and 64% for predicting no change", "least_change_taken_as_resolved": "26%"}, "refractive index": {"bar": "missed, with an error in a change of 4.1% among films, against a bar of 3.5% and 19% for predicting no change", "least_change_taken_as_resolved": "7%"}, "dielectric constant κ": {"bar": "missed, with an error in a change of 37% (45% among films), against a bar of 15% and 90% for predicting no change", "least_change_taken_as_resolved": "57%"}, "Tauc gap": {"bar": "missed, with an error in a change of 23%, against a bar of 9% and 39% for predicting no change", "least_change_taken_as_resolved": "26%"}, "mean bond length": {"bar": "missed, with an error in a change of 2.7% among films, against a bar of 2% and 22% for predicting no change", "least_change_taken_as_resolved": "4%"}, "mean coordination number": {"bar": "missed, with an error in a change of 13% (15% among films), against a bar of 10% and 69% for predicting no change", "least_change_taken_as_resolved": "17%"}}}, "atoms_in_the_cell": {"Al": 26, "Hf": 13, "O": 65}, "density_g_per_cm3": 5.926, "youngs_modulus_gpa": 171.418, "mean_coordination": 5.231, "mean_bond_length_angstrom": 1.937, "formation_energy_ev_per_atom": -3.418, "static_dielectric_constant": 12.92, "refractive_index": 1.866, "tauc_gap_ev": 6.035, "bulk_modulus_gpa": 147.756, "shear_modulus_gpa": 65.595, "electronic_dielectric_constant": 3.41, "hse06_gap_between_levels_at_gamma_ev": 5.738, "failures": [], "structure_from_the_learned_potential": {"cubic_cell_side_angstrom": 10.456, "positions_angstrom": {"Al": [[9.413, 9.363, 7.644], [5.226, 10.09, 0.752], [6.771, 9.882, 7.361], [4.302, 8.886, 7.243], [9.618, 2.01, 3.193], [8.244, 8.164, 2.704], [7.473, 8.063, 10.1], [9.549, 6.294, 5.656], [7.2, 5.699, 7.919], [1.782, 10.182, 8.396], [10.343, 3.988, 7.906], [5.832, 6.3, 1.987], [5.796, 1.929, 6.059], [8.157, 10.232, 4.718], [0.298, 9.957, 3.086], [5.302, 4.399, 9.761], [8.142, 3.51, 6.052], [1.327, 9.164, 5.774], [4.379, 1.206, 8.721], [2.173, 10.196, 0.982], [2.09, 4.574, 9.764], [2.083, 6.453, 5.15], [0.205, 1.399, 5.966], [4.053, 5.892, 7.36], [5.657, 10.291, 3.676], [2.832, 2.8, 7.224]], "Hf": [[8.077, 2.233, 8.807], [9.611, 10.34, 0.051], [4.571, 4.295, 4.627], [3.456, 2.731, 1.217], [6.441, 7.277, 5.038], [2.777, 1.42, 4.104], [8.217, 5.0, 3.103], [3.891, 7.473, 10.125], [3.148, 8.028, 2.819], [1.046, 7.059, 8.293], [6.875, 2.426, 1.388], [1.363, 4.671, 2.94], [9.208, 5.262, 0.141]], "O": [[3.723, 3.599, 9.842], [9.564, 3.593, 9.514], [2.415, 8.584, 9.152], [1.349, 9.078, 2.053], [9.996, 5.328, 2.04], [2.052, 8.099, 4.526], [6.461, 3.473, 5.506], [6.167, 5.296, 3.468], [1.581, 3.682, 8.262], [5.127, 10.148, 8.204], [3.046, 3.36, 3.276], [4.448, 2.16, 4.859], [0.463, 10.38, 7.008], [8.105, 1.286, 0.233], [2.663, 1.247, 8.373], [0.045, 7.966, 6.419], [2.953, 5.945, 9.053], [8.877, 4.615, 4.977], [7.741, 4.308, 1.134], [10.054, 0.746, 2.017], [8.576, 8.811, 0.929], [5.543, 5.152, 8.205], [4.665, 7.47, 8.163], [6.444, 3.024, 9.835], [8.256, 9.604, 6.324], [4.536, 1.107, 0.025], [10.279, 8.588, 9.006], [9.305, 1.201, 4.755], [1.854, 4.017, 1.008], [0.585, 5.785, 4.595], [3.679, 9.265, 1.046], [2.466, 6.713, 6.801], [3.052, 5.761, 3.831], [6.068, 0.47, 2.057], [5.206, 5.824, 0.416], [9.258, 0.565, 8.666], [1.847, 2.107, 5.867], [6.996, 1.303, 7.346], [7.901, 6.402, 9.461], [1.138, 0.191, 10.125], [5.183, 3.285, 1.906], [5.077, 7.551, 2.995], [8.095, 2.809, 2.987], [0.534, 2.987, 3.501], [3.916, 10.105, 3.782], [8.425, 6.892, 4.108], [7.706, 6.606, 6.496], [5.711, 8.849, 6.132], [2.819, 6.834, 1.301], [4.628, 2.308, 7.403], [1.155, 0.081, 4.521], [6.582, 0.735, 4.868], [2.504, 1.139, 2.009], [3.477, 4.326, 6.365], [2.736, 9.503, 6.803], [7.545, 6.759, 1.773], [7.911, 4.095, 7.702], [5.837, 8.534, 0.148], [6.958, 9.016, 3.751], [10.222, 5.622, 7.269], [9.332, 9.228, 3.661], [7.695, 9.012, 8.627], [4.982, 6.138, 5.709], [9.669, 2.668, 6.845], [0.575, 5.757, 9.802]]}}, "structure_relaxed_by_dft": {"cubic_cell_side_angstrom": 10.441, "positions_angstrom": {"Al": [[9.407, 9.346, 7.631], [5.222, 10.071, 0.747], [6.767, 9.875, 7.352], [4.296, 8.882, 7.244], [9.616, 2.002, 3.187], [8.237, 8.143, 2.701], [7.465, 8.046, 10.078], [9.528, 6.273, 5.649], [7.191, 5.683, 7.905], [1.797, 10.192, 8.374], [10.324, 3.988, 7.905], [5.818, 6.288, 1.981], [5.775, 1.922, 6.041], [8.138, 10.217, 4.709], [0.297, 9.93, 3.078], [5.298, 4.391, 9.748], [8.133, 3.477, 6.042], [1.33, 9.16, 5.767], [4.395, 1.235, 8.719], [2.171, 10.183, 0.974], [2.084, 4.576, 9.757], [2.08, 6.442, 5.147], [0.206, 1.398, 5.96], [4.049, 5.888, 7.345], [5.63, 10.258, 3.672], [2.828, 2.809, 7.224]], "Hf": [[8.072, 2.224, 8.794], [9.599, 10.304, 0.029], [4.574, 4.29, 4.621], [3.45, 2.733, 1.218], [6.443, 7.273, 5.033], [2.745, 1.438, 4.095], [8.195, 4.979, 3.102], [3.891, 7.471, 10.11], [3.131, 8.006, 2.817], [1.042, 7.059, 8.286], [6.868, 2.404, 1.38], [1.362, 4.663, 2.943], [9.191, 5.255, 0.154]], "O": [[3.717, 3.599, 9.825], [9.541, 3.589, 9.511], [2.415, 8.588, 9.122], [1.348, 9.061, 2.041], [9.982, 5.298, 2.052], [2.015, 8.086, 4.513], [6.452, 3.464, 5.488], [6.149, 5.295, 3.47], [1.574, 3.683, 8.262], [5.126, 10.149, 8.203], [3.052, 3.373, 3.265], [4.428, 2.152, 4.846], [0.473, 10.368, 7.001], [8.071, 1.252, 0.215], [2.676, 1.266, 8.374], [0.043, 7.969, 6.429], [2.945, 5.942, 9.03], [8.861, 4.596, 4.974], [7.726, 4.288, 1.125], [10.034, 0.734, 2.008], [8.561, 8.776, 0.935], [5.534, 5.14, 8.189], [4.671, 7.462, 8.157], [6.431, 3.013, 9.818], [8.247, 9.585, 6.313], [4.533, 1.116, 0.041], [10.249, 8.573, 9.014], [9.28, 1.208, 4.755], [1.846, 4.016, 1.01], [0.583, 5.765, 4.599], [3.673, 9.25, 1.032], [2.473, 6.734, 6.789], [3.047, 5.777, 3.812], [6.06, 0.453, 2.058], [5.198, 5.814, 0.409], [9.261, 0.569, 8.637], [1.845, 2.108, 5.871], [6.992, 1.308, 7.32], [7.884, 6.389, 9.445], [1.137, 0.193, 10.103], [5.184, 3.286, 1.903], [5.071, 7.555, 2.966], [8.097, 2.799, 2.972], [0.575, 2.94, 3.505], [3.887, 10.081, 3.768], [8.424, 6.874, 4.107], [7.701, 6.598, 6.491], [5.706, 8.838, 6.134], [2.804, 6.815, 1.282], [4.627, 2.321, 7.385], [1.136, 0.09, 4.516], [6.557, 0.722, 4.861], [2.495, 1.14, 2.001], [3.456, 4.335, 6.353], [2.747, 9.516, 6.778], [7.542, 6.725, 1.784], [7.903, 4.085, 7.685], [5.831, 8.514, 0.146], [6.945, 8.993, 3.749], [10.214, 5.615, 7.255], [9.311, 9.215, 3.657], [7.694, 9.015, 8.628], [4.973, 6.136, 5.698], [9.662, 2.662, 6.846], [0.569, 5.747, 9.785]]}}, "run_times": ["melt and quench on the learned potential PET-MAD-S 1.6, 2 runs (99 atoms): 6,459 to 6,876 s each on 4 vCPUs (AMD EPYC).", "r²SCAN+rVV10 relaxation in VASP, 6 runs (96 to 104 atoms): 187 to 462 s each on 16 vCPUs (AMD EPYC, Intel Xeon).", "r²SCAN response to a field in VASP, 4 runs (96 to 104 atoms): 513 to 1,547 s each on 16 vCPUs (AMD EPYC, Intel Xeon).", "r²SCAN+rVV10 force constants in VASP, 4 runs (96 to 104 atoms): 486 to 797 s each on 16 vCPUs (AMD EPYC).", "r²SCAN+rVV10 elastic constants in VASP, 6 runs (96 to 104 atoms): 471 to 1,071 s each on 16 vCPUs (AMD EPYC, Intel Xeon).", "HSE06 levels in VASP, 4 runs (96 to 104 atoms): 98 to 213 s each on 16 vCPUs (AMD EPYC, Intel Xeon).", "r²SCAN optical spectrum in VASP, 4 runs (96 to 104 atoms): 380 to 978 s each on 16 vCPUs (AMD EPYC, Intel Xeon).", "melt and quench on the learned potential PET-MAD-S 1.6 (with VASP's single points, to correct its pressure), 4 runs (96 to 104 atoms): 5,615 to 7,244 s each on 4 vCPUs (AMD EPYC)."]}